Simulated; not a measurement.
{"formula": "Ba2SiSe4", "space_group": "P2_1/m", "property": "surface energy and band edges", "of": {"face": "(0 1 1)", "termination": "Ba, with 2 Se at 0.23 Å beneath it as cut"}, "method": {"name": "r²SCAN+rVV10 on a slab, with HSE06 for the band edges that are marked so", "program": "dft", "known_error": "In our tests on ten faces, ionisation energies were on average 0.4 eV off in HSE06 and 0.8 in r²SCAN, and up to 1.1 and 1.7 too low (MgO), and seven faces' affinities 0.3 and 0.4 eV off on average, and up to 0.9 and 1.2; the surface energy is untested."}, "notes": ["The cut breaks 13.0 Ba–Se (3.30 to 3.65 Å) bonds per nm², for the two new faces together.", "The slab is bare and stoichiometric. A learned potential (PET-OMat) chose its cut and starting positions, from which r²SCAN+rVV10 relaxed it, with its middle held. A reconstruction may have been missed.", "The remaining notes are on the crystal's structure and ground state.", "The gap in r²SCAN+rVV10 is typically 20 to 30% too narrow, by our tests."], "caution": "The crystal's structure or ground state is in some doubt; see the notes after the results.", "structure": {"cell": {"a": 6.878, "b": 7.03, "c": 9.194, "beta": 109.24}, "sites": [["Ba", "2e", 0.2088, 0.25, 0.0415], ["Ba", "2e", 0.2956, 0.25, 0.5813], ["Si", "2e", 0.8007, 0.25, 0.2148], ["Se", "2e", 0.589, 0.25, 0.3595], ["Se", "2e", 0.6444, 0.25, 0.9534], ["Se", "4f", 0.0112, 0.5052, 0.277]], "relaxed_in": "r²SCAN+rVV10", "starting_structure": "a calculated one from the Materials Project", "slab": {"atoms": 42, "thickness_A": 16.4, "surface_cell": {"a": 6.88, "b": 11.57, "gamma": 74.8}}}, "values": {"surface_energy_J_per_m2": 0.41, "ionisation_energy_eV": 4.74, "electron_affinity_eV": 1.97, "ionisation_energy_hse06_eV": 5.02, "electron_affinity_hse06_eV": 1.76, "gap_at_face_eV": 2.76, "tensile_surface_stress_averaged_over_directions_N_per_m": 0.3, "outer_atoms_move_out_from_slab_middle_A": {"Ba": -0.38}}, "ground_state": {"method": "r²SCAN+rVV10", "program": "dft", "energy_above_hull_meV_per_atom": 0, "magnetic_order": "none"}, "notes_on_the_results": {"notes": ["The remaining notes are on the crystal's structure and ground state.", "Learned potentials relaxed some other structures of this formula and put them higher, and DFT didn't calculate them, so one may still be lower."]}, "run_times": {"this_property": ["The learned potential PET-OMat, first guess at the structure, which DFT may not use (14 atoms): 7 s on 4 vCPUs (Intel Xeon).", "The learned potential PET-OMat, screening and relaxations of candidate slabs, 3 runs (at most 128 atoms): from 33 s (1 face) to 3.7 min (14 faces) on 16 vCPUs (Intel Xeon), summing to 5.0 min.", "r²SCAN+rVV10 relaxation in a fixed cell, 6 runs (cell with vacuum): from 17 s (28 atoms, 9 k-points, 5 steps) to 46 s (42 atoms, 6 k-points, 5 steps) on 16 vCPUs (AMD EPYC), summing to 2.9 min.", "r²SCAN+rVV10 single point, 7 runs (cell with vacuum): from 13 s (28 atoms, 9 k-points) to 27 s (42 atoms, 9 k-points) on 16 vCPUs (AMD EPYC), summing to 2.1 min.", "r²SCAN+rVV10 single point, 5 runs: from 12 s (14 atoms, 3×3×3 k-mesh) to 22 s (28 atoms, 4 k-points, cell with vacuum) on 4 vCPUs (AMD EPYC), summing to 81 s.", "r²SCAN+rVV10 single point with band energies, 3 runs (42 atoms, cell with vacuum): from 48 s (9 k-points, bands at 14 k-points) to 70 s (6 k-points, bands at 17 k-points) on 16 vCPUs (AMD EPYC), summing to 3.0 min.", "r²SCAN+rVV10 single point with band energies, 2 runs (14 atoms, bands at 1 k-point): 10 s (24 k-points) and 11 s (3×3×3 k-mesh) on 4 vCPUs (AMD EPYC).", "HSE06 single point with band energies (14 atoms, 24 k-points, bands at 1 k-point): 34 s on 16 vCPUs (AMD EPYC).", "HSE06 single point, 3 runs (28 atoms, 4 k-points, cell with vacuum): 13 to 19 min each on 16 vCPUs (AMD EPYC), summing to 45 min.", "Together these used 16 vCPU-hours.", "These runs were for 3 cuts of its faces together."]}}